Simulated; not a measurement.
{"series": "A free film of a compound in the phase monoclinic (P2₁/c) with (011) faces, 5 layers of cations thick, at its crystal's own lattice, bare", "what_changes": "the compound", "about": "These values are gathered from the members' own records, and the series may have further members that aren't given here. A pair of members is compared in the methods that have both. The methods disagree on it if two put it in opposite orders, each by more than any stated margin, and it's otherwise too close to tell if one is within that margin. Signs are counted likewise. A percentage is null where the mean size is within the margin. Agreement between methods doesn't show that they're right.", "quantities": [{"quantity": "the mean surface energy of its two faces, in J/m²", "methods_and_checks": ["Single points, in VASP unless another code is named, on r²SCAN+rVV10 structures that the learned potential PET-MAD searched, at 0 K with static nuclei. One-shot HSE06 is HSE06's energy and levels on r²SCAN+rVV10's orbitals, without self-consistency. r²SCAN+rVV10's bare surface energies, as means over Wulff shapes, against 17 measured on oxides, nearly all by calorimetry on powders: 28% off on average (our mark is 25%), and 7 are too large in size; the changes between them are 79% off (mark 50%), and 37 of 49 go the right way. This missed our marks. The measurements disagree too: monoclinic ZrO2 has 3.45 J/m² by its heat of solution (Radha et al., 2009), and 1.93 by that of adsorbing water (Drazin and Castro, 2015). r²SCAN+rVV10's shifts of the outer atoms, against 18 from diffraction on TiO2, Al2O3, MgO and ZnO: 64% off on average (our mark is 40%), and 12 are too large in size; 16 of 18 have the right sign. This missed our marks. A search with twice the effort, from another seed, found a lower form, by over 0.02 J/m², in 0 of 40 bare films that keep their phase. The largest gain was 0.00 J/m², or 0% of their mean surface energy. The records give the forms so found, but a film with no such start may have missed as much."], "members": [{"member": "HfO2", "note": "Its cut leaves two unlike faces.", "r²SCAN+rVV10": 2.152, "r²SCAN": 1.909, "PBEsol": 1.795, "LDA": 2.037, "one-shot HSE06": 1.764, "HSE06": 1.759}, {"member": "ZrO2", "note": "Its cut leaves two unlike faces.", "r²SCAN+rVV10": 1.949, "r²SCAN": 1.728, "PBEsol": 1.638, "LDA": 1.876, "one-shot HSE06": 1.626, "HSE06": 1.626}, {"member": "Hf0.5Zr0.5O2", "note": "Its cut leaves two unlike faces.", "r²SCAN+rVV10": 2.034, "r²SCAN": 1.803, "PBEsol": 1.703, "LDA": 1.94, "one-shot HSE06": 1.683, "HSE06": 1.679}], "agreement": {"margin": 0.02, "all methods": {"on_each_member's_sign": {"agree": 3, "disagree": 0}, "on_each_pair's_order": {"agree": 3, "disagree": 0}}, "r²SCAN against r²SCAN+rVV10": {"on_each_member's_sign": {"agree": 3, "disagree": 0}, "on_each_pair's_order": {"agree": 3, "disagree": 0}, "mean_difference": -0.232, "mean_absolute_difference_as_percent_of_the_mean_size": 11.3, "mean_absolute_difference_in_changes_between_members_as_percent_of_their_mean_size": 10.8}, "PBEsol against r²SCAN+rVV10": {"on_each_member's_sign": {"agree": 3, "disagree": 0}, "on_each_pair's_order": {"agree": 3, "disagree": 0}, "mean_difference": -0.333, "mean_absolute_difference_as_percent_of_the_mean_size": 16.3, "mean_absolute_difference_in_changes_between_members_as_percent_of_their_mean_size": 22.7}, "LDA against r²SCAN+rVV10": {"on_each_member's_sign": {"agree": 3, "disagree": 0}, "on_each_pair's_order": {"agree": 3, "disagree": 0}, "mean_difference": -0.094, "mean_absolute_difference_as_percent_of_the_mean_size": 4.6, "mean_absolute_difference_in_changes_between_members_as_percent_of_their_mean_size": 20.7}, "one-shot HSE06 against r²SCAN+rVV10": {"on_each_member's_sign": {"agree": 3, "disagree": 0}, "on_each_pair's_order": {"agree": 3, "disagree": 0}, "mean_difference": -0.354, "mean_absolute_difference_as_percent_of_the_mean_size": 17.3, "mean_absolute_difference_in_changes_between_members_as_percent_of_their_mean_size": 32.0}, "HSE06 against r²SCAN+rVV10": {"on_each_member's_sign": {"agree": 3, "disagree": 0}, "on_each_pair's_order": {"agree": 3, "disagree": 0}, "mean_difference": -0.357, "mean_absolute_difference_as_percent_of_the_mean_size": 17.5, "mean_absolute_difference_in_changes_between_members_as_percent_of_their_mean_size": 34.5}}}, {"quantity": "the film's energy over the compound's usual crystal, in meV per cation", "methods_and_checks": ["Single points, in VASP unless another code is named, on r²SCAN+rVV10 structures that the learned potential PET-MAD searched, at 0 K with static nuclei. One-shot HSE06 is HSE06's energy and levels on r²SCAN+rVV10's orbitals, without self-consistency. r²SCAN+rVV10's bare surface energies, as means over Wulff shapes, against 17 measured on oxides, nearly all by calorimetry on powders: 28% off on average (our mark is 25%), and 7 are too large in size; the changes between them are 79% off (mark 50%), and 37 of 49 go the right way. This missed our marks. The measurements disagree too: monoclinic ZrO2 has 3.45 J/m² by its heat of solution (Radha et al., 2009), and 1.93 by that of adsorbing water (Drazin and Castro, 2015). r²SCAN+rVV10's shifts of the outer atoms, against 18 from diffraction on TiO2, Al2O3, MgO and ZnO: 64% off on average (our mark is 40%), and 12 are too large in size; 16 of 18 have the right sign. This missed our marks. A search with twice the effort, from another seed, found a lower form, by over 0.02 J/m², in 0 of 40 bare films that keep their phase. The largest gain was 0.00 J/m², or 0% of their mean surface energy. The records give the forms so found, but a film with no such start may have missed as much."], "members": [{"member": "HfO2", "note": "Its cut leaves two unlike faces.", "r²SCAN+rVV10": 1001.2, "r²SCAN": 888.3, "PBEsol": 835.2, "LDA": 947.8, "one-shot HSE06": 820.7, "HSE06": 818.4}, {"member": "ZrO2", "note": "Its cut leaves two unlike faces.", "r²SCAN+rVV10": 923.0, "r²SCAN": 818.4, "PBEsol": 775.7, "LDA": 888.1, "one-shot HSE06": 770.1, "HSE06": 769.9}, {"member": "Hf0.5Zr0.5O2", "note": "Its cut leaves two unlike faces.", "r²SCAN+rVV10": 954.3, "r²SCAN": 846.0, "PBEsol": 799.4, "LDA": 910.5, "one-shot HSE06": 789.6, "HSE06": 787.9}], "agreement": {"margin": 3.0, "all methods": {"on_each_member's_sign": {"agree": 3, "disagree": 0}, "on_each_pair's_order": {"agree": 3, "disagree": 0}}, "r²SCAN against r²SCAN+rVV10": {"on_each_member's_sign": {"agree": 3, "disagree": 0}, "on_each_pair's_order": {"agree": 3, "disagree": 0}, "mean_difference": -109.0, "mean_absolute_difference_as_percent_of_the_mean_size": 11.3, "mean_absolute_difference_in_changes_between_members_as_percent_of_their_mean_size": 10.6}, "PBEsol against r²SCAN+rVV10": {"on_each_member's_sign": {"agree": 3, "disagree": 0}, "on_each_pair's_order": {"agree": 3, "disagree": 0}, "mean_difference": -156.0, "mean_absolute_difference_as_percent_of_the_mean_size": 16.3, "mean_absolute_difference_in_changes_between_members_as_percent_of_their_mean_size": 23.9}, "LDA against r²SCAN+rVV10": {"on_each_member's_sign": {"agree": 3, "disagree": 0}, "on_each_pair's_order": {"agree": 3, "disagree": 0}, "mean_difference": -44.0, "mean_absolute_difference_as_percent_of_the_mean_size": 4.6, "mean_absolute_difference_in_changes_between_members_as_percent_of_their_mean_size": 23.7}, "one-shot HSE06 against r²SCAN+rVV10": {"on_each_member's_sign": {"agree": 3, "disagree": 0}, "on_each_pair's_order": {"agree": 3, "disagree": 0}, "mean_difference": -166.0, "mean_absolute_difference_as_percent_of_the_mean_size": 17.3, "mean_absolute_difference_in_changes_between_members_as_percent_of_their_mean_size": 35.3}, "HSE06 against r²SCAN+rVV10": {"on_each_member's_sign": {"agree": 3, "disagree": 0}, "on_each_pair's_order": {"agree": 3, "disagree": 0}, "mean_difference": -167.0, "mean_absolute_difference_as_percent_of_the_mean_size": 17.5, "mean_absolute_difference_in_changes_between_members_as_percent_of_their_mean_size": 38.0}}}, {"quantity": "the film's gap, in eV", "methods_and_checks": ["Single points, in VASP unless another code is named, on r²SCAN+rVV10 structures that the learned potential PET-MAD searched, at 0 K with static nuclei. One-shot HSE06 is HSE06's energy and levels on r²SCAN+rVV10's orbitals, without self-consistency. The crystals' ionisation energies in HSE06, one-shot or self-consistent, against 9 from photoemission on oxides and GaN: 7% off on average (our mark is 10%), and 3 are too large in size; the changes between them are 71% off (mark 50%), and 24 of 27 go the right way. This missed our marks. A search with twice the effort, from another seed, found a lower form, by over 0.02 J/m², in 0 of 40 bare films that keep their phase. The largest gain was 0.00 J/m², or 0% of their mean surface energy. The records give the forms so found, but a film with no such start may have missed as much. One-shot gaps are wider than self-consistent ones by 10% in TiO2, 32% in CeO2, and within 5% of them in our other compounds that had both."], "members": [{"member": "HfO2", "note": "Its cut leaves two unlike faces.", "r²SCAN+rVV10": 4.12, "one-shot HSE06": 5.16, "HSE06": 5.01}, {"member": "ZrO2", "note": "Its cut leaves two unlike faces.", "r²SCAN+rVV10": 3.98, "one-shot HSE06": 5.18, "HSE06": 5.06}, {"member": "Hf0.5Zr0.5O2", "note": "Its cut leaves two unlike faces.", "r²SCAN+rVV10": 3.98, "one-shot HSE06": 5.17, "HSE06": 5.06}], "agreement": {"margin": 0.05, "all methods": {"on_each_member's_sign": {"agree": 3, "disagree": 0}, "on_each_pair's_order": {"agree": 0, "disagree": 0, "too_close_to_tell": 3}}, "one-shot HSE06 against r²SCAN+rVV10": {"on_each_member's_sign": {"agree": 3, "disagree": 0}, "on_each_pair's_order": {"agree": 0, "disagree": 0, "too_close_to_tell": 3}, "mean_difference": 1.14, "mean_absolute_difference_as_percent_of_the_mean_size": 28.4, "mean_absolute_difference_in_changes_between_members_as_percent_of_their_mean_size": 114.3}, "HSE06 against r²SCAN+rVV10": {"on_each_member's_sign": {"agree": 3, "disagree": 0}, "on_each_pair's_order": {"agree": 0, "disagree": 0, "too_close_to_tell": 3}, "mean_difference": 1.02, "mean_absolute_difference_as_percent_of_the_mean_size": 25.2, "mean_absolute_difference_in_changes_between_members_as_percent_of_their_mean_size": 135.7}}}, {"quantity": "the crystal's ionisation energy through the film's faces, as their mean, in eV", "methods_and_checks": ["Single points, in VASP unless another code is named, on r²SCAN+rVV10 structures that the learned potential PET-MAD searched, at 0 K with static nuclei. One-shot HSE06 is HSE06's energy and levels on r²SCAN+rVV10's orbitals, without self-consistency. The crystals' ionisation energies in HSE06, one-shot or self-consistent, against 9 from photoemission on oxides and GaN: 7% off on average (our mark is 10%), and 3 are too large in size; the changes between them are 71% off (mark 50%), and 24 of 27 go the right way. This missed our marks. A search with twice the effort, from another seed, found a lower form, by over 0.02 J/m², in 0 of 40 bare films that keep their phase. The largest gain was 0.00 J/m², or 0% of their mean surface energy. The records give the forms so found, but a film with no such start may have missed as much. One-shot gaps are wider than self-consistent ones by 10% in TiO2, 32% in CeO2, and within 5% of them in our other compounds that had both."], "members": [{"member": "HfO2", "note": "Its cut leaves two unlike faces.", "r²SCAN+rVV10": 6.72, "one-shot HSE06": 7.45, "HSE06": 7.4}, {"member": "ZrO2", "note": "Its cut leaves two unlike faces.", "r²SCAN+rVV10": 6.53, "one-shot HSE06": 7.26, "HSE06": 7.19}, {"member": "Hf0.5Zr0.5O2", "note": "Its cut leaves two unlike faces.", "r²SCAN+rVV10": 6.55, "one-shot HSE06": 7.28, "HSE06": 7.22}], "agreement": {"margin": 0.05, "all methods": {"on_each_member's_sign": {"agree": 3, "disagree": 0}, "on_each_pair's_order": {"agree": 2, "disagree": 0, "too_close_to_tell": 1}}, "one-shot HSE06 against r²SCAN+rVV10": {"on_each_member's_sign": {"agree": 3, "disagree": 0}, "on_each_pair's_order": {"agree": 2, "disagree": 0, "too_close_to_tell": 1}, "mean_difference": 0.73, "mean_absolute_difference_as_percent_of_the_mean_size": 11.1, "mean_absolute_difference_in_changes_between_members_as_percent_of_their_mean_size": 0.0}, "HSE06 against r²SCAN+rVV10": {"on_each_member's_sign": {"agree": 3, "disagree": 0}, "on_each_pair's_order": {"agree": 2, "disagree": 0, "too_close_to_tell": 1}, "mean_difference": 0.67, "mean_absolute_difference_as_percent_of_the_mean_size": 10.2, "mean_absolute_difference_in_changes_between_members_as_percent_of_their_mean_size": 10.5}}}, {"quantity": "the mean surface stress, in N/m", "methods_and_checks": ["Single points, in VASP unless another code is named, on r²SCAN+rVV10 structures that the learned potential PET-MAD searched, at 0 K with static nuclei. One-shot HSE06 is HSE06's energy and levels on r²SCAN+rVV10's orbitals, without self-consistency. It hasn't been checked against measurements. A search with twice the effort, from another seed, found a lower form, by over 0.02 J/m², in 0 of 40 bare films that keep their phase. The largest gain was 0.00 J/m², or 0% of their mean surface energy. The records give the forms so found, but a film with no such start may have missed as much."], "members": [{"member": "HfO2", "note": "Its cut leaves two unlike faces.", "r²SCAN+rVV10": 1.81}, {"member": "ZrO2", "note": "Its cut leaves two unlike faces.", "r²SCAN+rVV10": 1.69}, {"member": "Hf0.5Zr0.5O2", "note": "Its cut leaves two unlike faces.", "r²SCAN+rVV10": 1.7}]}]}